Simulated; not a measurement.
{"material": "GaSe on PtSe₂", "family": "stacked monolayers of unlike semiconductors", "design": {"first": "PtSe2", "second": "GaSe"}, "what": "The band offsets of one monolayer on another. The barrier for an electron is the second sheet's conduction edge less the first's, and for a hole the first's valence edge less the second's. Where a sheet's two faces are of different elements, the one named last faces the other sheet. A polar sheet's free structure may be given either way up. No sheet's stability was tested. Structures are Cartesian, in Å.", "method": "Each free sheet is relaxed in r²SCAN+rVV10 within its structure type, after a rough relaxation in PBEsol. Its band edges against the vacuum are HSE06's, with r²SCAN's shift by spin–orbit coupling. A slightly strained common cell, relaxed in r²SCAN+rVV10, adds the dipole that joining makes. It stands for a twisted or incommensurate stack, on which the spacing and binding depend. The sheets' mixing of states and screening of each other are left out, as are excitons, and an alloy is one ordered cell. All is in VASP, without spin polarisation.", "check_against_measurements": {"summary": "No barrier for electrons was scored against a measurement in this family. Five between dichalcogenides of Mo, W or Pt were missed by 0.07 eV on average (Baranowski 2017, Li 2021, Catanzaro 2023, Zhao 2024, Zhang 2025). The one that was found for another sheet, from MoS₂ into BN, is converted from two measurements for holes that disagree (Xing 2020, Huberich 2026), and the calculation is 1.3 eV under their mean. The barrier for holes failed its check, mostly through doubtful measurements that it missed by up to 2.8 eV, as from WSe₂ into SnS₂ (Zribi 2019). It was 0.4 to 0.5 eV too small into BN from three dichalcogenides (Ulstrup 2019, Sushko 2020, Magorrian 2022), and 0.4 too large from MoSe₂ into PbI₂ (Xiao 2020). From WS₂ into GaS it is 0.97 eV, against 0.58 for stoichiometric GaS and 0.92 for a sulphur-poor film (Lu 2021). The least change below is a guess from those misses. No binding energy was checked.", "properties": {"barrier for electrons": {"bar": "unchecked", "least_change_taken_as_resolved": "0.6 eV"}}, "failed": {"barrier for holes": "an error in a change of 1.12 eV, against a bar of 0.35 and 1.07 for predicting no change, mostly through three doubtful measurements among nine"}}, "caution": "Some of these results are doubtful; see the notes after them.", "first": {"name": "PtSe2", "formula": "PtSe2", "structure_type": "octahedra, like CdI₂", "edges_against_the_facing_vacuum_eV": {"r2SCAN": {"valence": -5.928, "conduction": -4.34}, "HSE06": {"valence": -6.099, "conduction": -4.167}, "HSE06_with_spin_orbit_shift": {"valence": -5.895, "conduction": -4.154}}, "edges_in_this_cell's_zone": ["Γ", "0.49 Å⁻¹ from Γ"], "gap_eV": 1.741, "least_direct_gap_eV": 2.075, "vacuum_rise_from_far_to_facing_side_eV": 0.0, "before_relaxing": {"symbols": ["Se", "Pt", "Se"], "cell": [[3.6608, 0.0, 0.0], [-1.8304, 3.170346, 0.0], [0.0, 0.0, 16.888908]], "positions": [[-0.0, 2.113564, 7.0], [0.0, 0.0, 8.444454], [1.8304, 1.056782, 9.888908]]}, "relaxed": {"symbols": ["Se", "Pt", "Se"], "cell": [[3.688999, 0.0, 0.0], [-1.844499, 3.194767, 0.0], [0.0, 0.0, 16.65252]], "positions": [[-0.0, 2.129845, 7.0], [-0.0, 0.0, 8.32626], [1.844499, 1.064922, 9.65252]]}}, "second": {"name": "GaSe", "formula": "GaSe", "structure_type": "like GaSe, with pairs of bonded cations", "edges_against_the_facing_vacuum_eV": {"r2SCAN": {"valence": -6.069, "conduction": -3.491}, "HSE06": {"valence": -6.356, "conduction": -3.353}, "HSE06_with_spin_orbit_shift": {"valence": -6.333, "conduction": -3.35}}, "edges_in_this_cell's_zone": ["0.28 Å⁻¹ from Γ", "Γ"], "gap_eV": 2.983, "least_direct_gap_eV": 3.05, "vacuum_rise_from_far_to_facing_side_eV": 0.0, "before_relaxing": {"symbols": ["Se", "Ga", "Ga", "Se"], "cell": [[3.7268, 0.0, 0.0], [-1.8634, 3.227503, 0.0], [0.0, 0.0, 18.655148]], "positions": [[0.0, 2.151669, 7.0], [0.0, 0.0, 8.107574], [0.0, 0.0, 10.547574], [0.0, 2.151669, 11.655148]]}, "relaxed": {"symbols": ["Se", "Ga", "Ga", "Se"], "cell": [[3.751026, 0.0, 0.0], [-1.875513, 3.248484, 0.0], [0.0, 0.0, 18.760122]], "positions": [[-0.0, 2.165656, 7.0], [-0.0, 0.0, 8.164081], [-0.0, 0.0, 10.596041], [-0.0, 2.165656, 11.760122]]}}, "alignment": "type I, with both carriers lowest in PtSe₂", "barriers_from_first_into_second_eV": {"electron": 0.694, "hole": 0.548}, "stack": {"principal_strains": [[0.0084, 0.0084], [-0.0082, -0.0082]], "spacing_A": 3.532, "rigid_binding_meV_per_A2": 13.18, "rise_of_second_sheet_by_the_dipole_eV": -0.11, "before_relaxing": {"symbols": ["Se", "Pt", "Se", "Se", "Pt", "Se", "Se", "Pt", "Se", "Se", "Pt", "Se", "Se", "Pt", "Se", "Se", "Pt", "Se", "Se", "Pt", "Se", "Se", "Ga", "Ga", "Se", "Se", "Ga", "Ga", "Se", "Se", "Ga", "Ga", "Se", "Se", "Ga", "Ga", "Se", "Se", "Ga", "Ga", "Se", "Se", "Ga", "Ga", "Se", "Se", "Ga", "Ga", "Se"], "cell": [[9.84257, 0.0, 0.0], [-4.921286, 8.523916, 0.0], [0.0, 0.0, 24.688642]], "positions": [[4.218244, 0.811801, 7.0], [6.327367, 1.217702, 8.32626], [4.921285, 2.841305, 9.65252], [3.515203, 4.464908, 7.0], [5.624326, 4.870809, 8.32626], [4.218244, 6.494411, 9.65252], [0.70304, 2.029503, 7.0], [2.812163, 2.435405, 8.32626], [1.406082, 4.059007, 9.65252], [2.812162, 8.118015, 7.0], [0.0, 0.0, 8.32626], [8.436489, 1.623602, 9.65252], [-1e-06, 5.68261, 7.0], [2.109122, 6.088511, 8.32626], [0.703041, 7.712114, 9.65252], [7.030407, 3.247206, 7.0], [-0.703041, 3.653107, 8.32626], [-2.109122, 5.276709, 9.65252], [-3.515205, 6.900312, 7.0], [-1.406082, 7.306214, 8.32626], [2.109123, 0.4059, 9.65252], [2.419122, 5.44671, 17.688642], [1.716081, 7.476214, 16.524561], [1.716081, 7.476214, 14.092601], [2.419122, 5.44671, 12.92852], [5.231285, 3.011305, 17.688642], [4.528244, 5.040809, 16.524561], [4.528244, 5.040809, 14.092601], [5.231285, 3.011305, 12.92852], [8.043448, 0.575901, 17.688642], [7.340407, 2.605405, 16.524561], [7.340407, 2.605405, 14.092601], [8.043448, 0.575901, 12.92852], [-1.096082, 4.229008, 17.688642], [-1.799123, 6.258511, 16.524561], [-1.799123, 6.258511, 14.092601], [-1.096082, 4.229008, 12.92852], [1.716081, 1.793603, 17.688642], [1.01304, 3.823107, 16.524561], [1.01304, 3.823107, 14.092601], [1.716081, 1.793603, 12.92852], [-0.393041, 7.882114, 17.688642], [3.825204, 1.387702, 16.524561], [3.825204, 1.387702, 14.092601], [-0.393041, 7.882114, 12.92852], [5.934325, 6.664412, 17.688642], [0.31, 0.17, 16.524561], [0.31, 0.17, 14.092601], [5.934325, 6.664412, 12.92852]]}, "relaxed": {"symbols": ["Se", "Pt", "Se", "Se", "Pt", "Se", "Se", "Pt", "Se", "Se", "Pt", "Se", "Se", "Pt", "Se", "Se", "Pt", "Se", "Se", "Pt", "Se", "Se", "Ga", "Ga", "Se", "Se", "Ga", "Ga", "Se", "Se", "Ga", "Ga", "Se", "Se", "Ga", "Ga", "Se", "Se", "Ga", "Ga", "Se", "Se", "Ga", "Ga", "Se", "Se", "Ga", "Ga", "Se"], "cell": [[9.84257, 0.0, 0.0], [-4.921286, 8.523916, 0.0], [0.0, 0.0, 24.932798]], "positions": [[4.218011, 0.812294, 7.001033], [6.328474, 1.217348, 8.310172], [4.917252, 2.839571, 9.609892], [3.515835, 4.463575, 7.000412], [5.623966, 4.872274, 8.3119], [4.214673, 6.494203, 9.625481], [0.701038, 2.028383, 7.000857], [2.810395, 2.434424, 8.310976], [1.403572, 4.058205, 9.62476], [2.81355, 8.117282, 7.001392], [0.000151, -0.000403, 8.313996], [8.438993, 1.630517, 9.620079], [0.000549, 5.683384, 7.0], [2.109865, 6.087995, 8.311742], [0.708754, 7.709501, 9.619378], [7.029886, 3.247791, 7.00074], [-0.702931, 3.653726, 8.311326], [-2.109905, 5.278722, 9.623109], [-3.515354, 6.901378, 7.002316], [-1.406295, 7.306275, 8.312361], [2.111211, 0.402074, 9.623776], [2.419181, 5.447311, 17.932798], [1.716028, 7.474075, 16.756542], [1.717137, 7.473894, 14.330865], [2.418673, 5.447913, 13.148072], [5.231587, 3.011312, 17.929427], [4.525112, 5.042062, 16.757458], [4.524871, 5.043994, 14.331527], [5.234763, 3.012801, 13.166094], [8.0442, 0.574271, 17.930235], [7.343311, 2.605511, 16.75923], [7.344086, 2.605633, 14.334328], [8.040681, 0.570982, 13.15507], [-1.095272, 4.229509, 17.930438], [-1.804305, 6.259063, 16.755398], [-1.804594, 6.259234, 14.329012], [-1.092961, 4.226704, 13.151623], [1.716369, 1.794603, 17.930895], [1.015777, 3.824858, 16.756032], [1.015155, 3.824449, 14.330566], [1.715979, 1.799115, 13.150064], [-0.394132, 7.880559, 17.931308], [3.825542, 1.382925, 16.75576], [3.824188, 1.382412, 14.330356], [-0.39702, 7.881619, 13.154048], [5.933161, 6.665575, 17.930812], [0.312736, 0.173351, 16.754808], [0.313221, 0.172295, 14.327177], [5.935664, 6.664203, 13.147849]]}}, "notes_on_the_results": {"warnings": ["One barrier is too near zero for this method to settle the type of alignment."]}, "run_times": ["r²SCAN+rVV10 relaxation of a free sheet in VASP, on 9×9 k-points, 2 runs (3 to 4 atoms): 258 to 320 s each on 16 vCPUs (AMD EPYC, Intel Xeon).", "r²SCAN and HSE06 bands of a free sheet in VASP, on 12×12 k-points, 2 runs (3 to 4 atoms): 101 to 232 s each on 16 vCPUs (AMD EPYC).", "r²SCAN bands of a free sheet with spin–orbit coupling in VASP, on 24×24 k-points, 2 runs (3 to 4 atoms): 111 to 278 s each on 16 vCPUs (AMD EPYC).", "r²SCAN+rVV10 search for the stack's spacing in VASP, on 3×3 k-points (49 atoms): 1,924 s on 16 vCPUs (AMD EPYC).", "r²SCAN+rVV10 relaxation of the stack in VASP, on 3×3 k-points (49 atoms): 1,586 s on 16 vCPUs (AMD EPYC).", "r²SCAN+rVV10 energy and dipole of the stack in VASP, on 3×3 k-points (49 atoms): 1,283 s on 16 vCPUs (Intel Xeon).", "r²SCAN+rVV10 energy and dipole of the stack's lower sheet in VASP, on 3×3 k-points (21 atoms): 367 s on 16 vCPUs (AMD EPYC).", "r²SCAN+rVV10 energy and dipole of the stack's upper sheet in VASP, on 3×3 k-points (28 atoms): 1,076 s on 16 vCPUs (AMD EPYC)."]}